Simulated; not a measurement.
{"formula": "Ge3SeS2", "space_group": "P2_1/m", "property": "point defect", "of": {"defect": "F on S's site", "site": ["S", "2e", 0.9478, 0.25, 0.6117]}, "method": {"name": "HSE06 supercell at one k-point, with the atoms held where r²SCAN+rVV10 left them after a search in PBEsol, and corrected for its size", "program": "VASP 6.6.1, with our DFT code for the band gap and the permittivities, and pydefect 0.10.1 for the correction"}, "notes": ["Charges from +1 to −1 were calculated, in a supercell of 72 atoms whose images lie 11.6 Å apart. There, at one mean-value k-point, away from Γ, VASP relaxed twelve defect structures with PBEsol, and then, with r²SCAN+rVV10, the best at each charge that the defect held. A relaxation stops, often at its first step in the second functional, once it is predicted to gain under 4 meV more in the first or 8 meV in the second, and that gain is counted. One that runs out of steps may have up to 50 meV left. The size correction (after Kumagai and Oba) uses a static permittivity of 18 to 32 by axis. Of two sites it is on the one that is lowest at a charge of +1, by 0.01 eV in PBEsol. Its other charges were started only there, and on another site its levels may differ.", "Only the nearest neighbours are listed, so longer bonds may be left out."], "caution": "The crystal's structure or ground state is in some doubt; see the notes after the results.", "values": {"host_band_gap_eV": 0.9, "stable_charges": [1, -1], "transition_levels": [{"charges": "+1/-1", "above_valence_band_eV": 0.55, "below_conduction_band_eV": 0.35}]}, "structure": {"cell": {"a": 5.785, "b": 3.664, "c": 12.435, "beta": 98.87}, "sites": [["Ge", "2e", 0.1215, 0.25, 0.1519], ["Ge", "2e", 0.255, 0.25, 0.4931], ["Ge", "2e", 0.3393, 0.25, 0.8312], ["Se", "2e", 0.5227, 0.25, 0.2841], ["S", "2e", 0.7333, 0.25, 0.9491], ["S", "2e", 0.9478, 0.25, 0.6117]], "relaxed_in": "r²SCAN+rVV10", "starting_structure": "a calculated one from the Alexandria database"}, "ground_state": {"method": "r²SCAN+rVV10", "program": "our DFT code", "energy_above_hull_meV_per_atom": 64, "magnetic_order": "none"}, "notes_on_the_results": {"notes": ["VASP then ran HSE06 on two of the defect's structures and on the perfect cell, with the atoms held. Those are the states that were stable in r²SCAN or might become so, and the hybrid hasn't tested any other charge. The valence-band top is the perfect cell's highest level, moved by r²SCAN's step from its k-point to the true top, and the gap of 0.9 eV is HSE06's by our DFT code.", "As the Fermi level rises through the gap, the defect's charge goes from +1 to −1. (+1/−1) lies 0.55 eV above the valence-band top and 0.35 eV below the conduction-band bottom. It takes more than one electron at once (negative U), and there the charge 0 lies 0.35 eV higher by a hydrogen-like estimate.", "Counting from the valence-band top, the study from r²SCAN+rVV10's energies, in the same gap, has (+1/−1) at 0.41 eV.", "At a charge of +1, it has 2 Ge at 2.08 to 2.11 Å, where S had 3 Ge at 2.44 to 2.48 Å (of which 1 Ge is now 2.92 Å away), and lies 0.7 Å off the site. At a charge of −1, it has 1 Ge at 1.89 Å, where S had 3 Ge at 2.44 to 2.48 Å (of which 3 Ge are now 2.98 to 3.24 Å away), and lies 1.1 Å off the site.", "The remaining notes are on the crystal's structure and ground state.", "At its size, the gap in r²SCAN+rVV10 is typically 20 to 40% too narrow, by our tests, and can be under half the real one."], "on_the_method": {"known_error": "Twenty donors' levels were 0.13 eV from measured ones on average, but the eight deeper than 0.1 eV were 0.3 off and the worst 1.2."}}, "run_times": {"this_property": ["Our DFT code, r²SCAN single point, 2 runs (12 atoms): 9 s (40 k-points) and 20 s (144 k-points) on 4 vCPUs (AMD EPYC).", "Our DFT code, r²SCAN single point with band energies (12 atoms, 100 k-points, bands at 148 k-points): 15 s on 16 vCPUs (AMD EPYC).", "Our DFT code, r²SCAN single point with band energies, 2 runs (12 atoms, 100 k-points): 17 s (bands at 22 k-points) and 17 s (bands at 30 k-points) on 4 vCPUs (AMD EPYC).", "Our DFT code, HSE06 single point with band energies (12 atoms, 70 k-points, bands at 6 k-points): 3.4 min on 16 vCPUs (AMD EPYC).", "Our DFT code, r²SCAN single point with band energies (12 atoms, 70 k-points, bands at 4 k-points): 19 s on 4 vCPUs (AMD EPYC).", "Our DFT code, r²SCAN DFPT Γ-point phonons, permittivity and Born charges with their ground state (12 atoms, 100 k-points, further k-points of its own for the field's response): 1.7 min on 16 vCPUs (AMD EPYC).", "pydefect, finite-size charge corrections, 13 runs: 2 to 4 s each on 4 vCPUs, summing to 34 s.", "Its runs, timed or not, include those on the perfect crystal, and the semilocal search for the defect's structures."]}}